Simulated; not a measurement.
{"series": "Cd on Si's site in different crystals", "what_changes": "the host, in order of its band gap", "about": "These values are gathered from the members' own records, and the series may have further members that aren't given here. A pair of members is compared in the methods that have both. The methods disagree on it if two put it in opposite orders, each by more than any stated margin, and it's otherwise too close to tell if one is within that margin. Signs are counted likewise. A percentage is null where the mean size is within the margin. Agreement between methods doesn't show that they're right.", "quantities": [{"quantity": "the donor level, at which it stops being positive, in eV below the conduction-band bottom", "methods_and_checks": ["Each member is one guest atom in a supercell at one k-point, corrected for the cell's size, and usually by a larger cell in r²SCAN, which in narrow gaps has four. With VASP its structures were searched for in PBEsol and relaxed in r²SCAN, with rVV10 where that is named. The hybrids HSE06 and DD-RSH-CAM, in our DFT code, start mainly from those and from each other's, and r²SCAN's levels are set against HSE06's band edges, so the three aren't independent. Spin–orbit coupling is left out. Where an element has several sites, members may be on different ones. A value that isn't settled is left out, and the members' own records have further doubts. On 104 measured levels r²SCAN was 14% of the gap off on average, which passed our mark. It missed on 3d metals on a site and in Ge. On 105 measured levels HSE06 was 13% of the gap off on average, which passed our mark. It missed on 3d metals on a site, on interstitials and in Ge. On 98 measured levels DD-RSH-CAM was 16% of the gap off on average, which passed our mark. It missed on 3d metals on a site, on interstitials, in Ge, on single acceptors, on interstitial hydrogen and on 3d metals. The tests of the method as it's run here weren't blind: the calculation, and our rules for which values count, were refined after results on those cases had been seen, though nothing was fitted to them. In earlier blind tests against measurement, all three passed our mark on hydrogen and missed it on single donors, and r²SCAN passed it on 3d metals and missed it on single acceptors. A level in the gap is never negative, so the tally of signs says nothing here."], "members": [{"member": "GeSi3 (P-4m2)", "note": "None is counted, though there may be one, in each method."}, {"member": "GeSi (F-43m)", "note": "A spread carrier makes it less sure in HSE06 and DD-RSH-CAM. None is counted, though there may be one, in r²SCAN.", "HSE06": 1.01, "DD-RSH-CAM": 0.89}, {"member": "Si (Fd-3m)", "note": "None is counted, though there may be one, in r²SCAN.", "HSE06": 0.95, "DD-RSH-CAM": 0.84}, {"member": "SiC (F-43m)", "note": "It isn't settled in r²SCAN.", "HSE06": 1.63, "DD-RSH-CAM": 1.65}, {"member": "SiC (P6_3mc)", "note": "It isn't settled in r²SCAN.", "HSE06": 2.64, "DD-RSH-CAM": 2.65}, {"member": "Si2CN4 (Aea2)", "note": "It is (+2/−1) in HSE06 and DD-RSH-CAM. It isn't settled in r²SCAN.", "HSE06": 4.66, "DD-RSH-CAM": 5.5}, {"member": "Si3N4 (P6_3/m)", "note": "None is counted, though there may be one, in r²SCAN. It isn't settled in DD-RSH-CAM. In HSE06 and DD-RSH-CAM a state came from a start with a further trapped hole, which r²SCAN wasn't given.", "HSE06": 5.76}, {"member": "ZrSiO4 (I4_1/amd)", "note": "It is (+1/−1) in r²SCAN. It is (+1/−2) in HSE06 and DD-RSH-CAM.", "r²SCAN": 4.61, "HSE06": 4.48, "DD-RSH-CAM": 5.05}, {"member": "Si3N4 (P31c)", "note": "None is counted, though there may be one, in r²SCAN. It isn't settled in HSE06 and DD-RSH-CAM. In HSE06 a state came from a start with a further trapped hole, which r²SCAN wasn't given."}, {"member": "Si2ON2 (Cmc2_1)", "note": "It is (+2/0) in HSE06 and DD-RSH-CAM. It isn't settled in r²SCAN.", "HSE06": 5.72, "DD-RSH-CAM": 6.43}, {"member": "HfSiO4 (I4_1/amd)", "note": "It is (+1/−1) in HSE06. It is (+1/−2) in DD-RSH-CAM. It isn't settled in r²SCAN.", "HSE06": 5.18, "DD-RSH-CAM": 5.79}, {"member": "SiO2 (P3_221)", "note": "None is counted, though there may be one, in r²SCAN. It isn't settled in HSE06 and DD-RSH-CAM. It was also given starting structures that our other runs suggested, which other members may have lacked."}], "agreement": {"margin": 0.05, "all methods": {"on_each_member's_sign": {"agree": 8, "disagree": 0}, "on_each_pair's_order": {"agree": 27, "disagree": 0, "too_close_to_tell": 1}}, "DD-RSH-CAM against HSE06": {"on_each_member's_sign": {"agree": 8, "disagree": 0}, "on_each_pair's_order": {"agree": 27, "disagree": 0, "too_close_to_tell": 1}, "mean_difference": 0.316, "mean_absolute_difference_as_percent_of_the_mean_size": 11.4, "mean_absolute_difference_in_changes_between_members_as_percent_of_their_mean_size": 20.2}}}, {"quantity": "the acceptor level, at which it turns negative, in eV above the valence-band top", "methods_and_checks": ["Each member is one guest atom in a supercell at one k-point, corrected for the cell's size, and usually by a larger cell in r²SCAN, which in narrow gaps has four. With VASP its structures were searched for in PBEsol and relaxed in r²SCAN, with rVV10 where that is named. The hybrids HSE06 and DD-RSH-CAM, in our DFT code, start mainly from those and from each other's, and r²SCAN's levels are set against HSE06's band edges, so the three aren't independent. Spin–orbit coupling is left out. Where an element has several sites, members may be on different ones. A value that isn't settled is left out, and the members' own records have further doubts. On 104 measured levels r²SCAN was 14% of the gap off on average, which passed our mark. It missed on 3d metals on a site and in Ge. On 105 measured levels HSE06 was 13% of the gap off on average, which passed our mark. It missed on 3d metals on a site, on interstitials and in Ge. On 98 measured levels DD-RSH-CAM was 16% of the gap off on average, which passed our mark. It missed on 3d metals on a site, on interstitials, in Ge, on single acceptors, on interstitial hydrogen and on 3d metals. The tests of the method as it's run here weren't blind: the calculation, and our rules for which values count, were refined after results on those cases had been seen, though nothing was fitted to them. In earlier blind tests against measurement, all three passed our mark on hydrogen and missed it on single donors, and r²SCAN passed it on 3d metals and missed it on single acceptors. A level in the gap is never negative, so the tally of signs says nothing here."], "members": [{"member": "GeSi3 (P-4m2)", "note": "A spread carrier makes it less sure in HSE06 and DD-RSH-CAM. It isn't settled in r²SCAN.", "HSE06": 0.38, "DD-RSH-CAM": 0.42}, {"member": "GeSi (F-43m)", "note": "A spread carrier makes it less sure in HSE06 and DD-RSH-CAM. It isn't settled in r²SCAN.", "HSE06": 0.42, "DD-RSH-CAM": 0.47}, {"member": "Si (Fd-3m)", "note": "It isn't settled in r²SCAN.", "HSE06": 0.51, "DD-RSH-CAM": 0.56}, {"member": "SiC (F-43m)", "r²SCAN": 1.26, "HSE06": 1.02, "DD-RSH-CAM": 1.21}, {"member": "SiC (P6_3mc)", "r²SCAN": 1.18, "HSE06": 0.94, "DD-RSH-CAM": 1.12}, {"member": "Si2CN4 (Aea2)", "note": "It is (+2/−1) in HSE06 and DD-RSH-CAM. It isn't settled in r²SCAN.", "HSE06": 1.12, "DD-RSH-CAM": 1.96}, {"member": "Si3N4 (P6_3/m)", "note": "It isn't settled in r²SCAN and DD-RSH-CAM. In HSE06 and DD-RSH-CAM a state came from a start with a further trapped hole, which r²SCAN wasn't given.", "HSE06": 0.7}, {"member": "ZrSiO4 (I4_1/amd)", "note": "It is (+1/−1) in r²SCAN. It is (+1/−2) in HSE06 and DD-RSH-CAM.", "r²SCAN": 1.84, "HSE06": 1.98, "DD-RSH-CAM": 2.95}, {"member": "Si3N4 (P31c)", "note": "It isn't settled in r²SCAN. In HSE06 a state came from a start with a further trapped hole, which r²SCAN wasn't given.", "HSE06": 0.85, "DD-RSH-CAM": 1.58}, {"member": "Si2ON2 (Cmc2_1)", "note": "It isn't settled in r²SCAN.", "HSE06": 1.26, "DD-RSH-CAM": 2.32}, {"member": "HfSiO4 (I4_1/amd)", "note": "It is (+1/−1) in HSE06. It is (+1/−2) in DD-RSH-CAM. It isn't settled in r²SCAN.", "HSE06": 2.06, "DD-RSH-CAM": 3.11}], "agreement": {"margin": 0.05, "all methods": {"on_each_member's_sign": {"agree": 10, "disagree": 0}, "on_each_pair's_order": {"agree": 42, "disagree": 2, "too_close_to_tell": 1}}, "DD-RSH-CAM against HSE06": {"on_each_member's_sign": {"agree": 10, "disagree": 0}, "on_each_pair's_order": {"agree": 42, "disagree": 2, "too_close_to_tell": 1}, "mean_difference": 0.516, "mean_absolute_difference_as_percent_of_the_mean_size": 49.0, "mean_absolute_difference_in_changes_between_members_as_percent_of_their_mean_size": 75.9}, "r²SCAN against HSE06": {"on_each_member's_sign": {"agree": 3, "disagree": 0}, "on_each_pair's_order": {"agree": 3, "disagree": 0}, "mean_difference": 0.113, "mean_absolute_difference_as_percent_of_the_mean_size": 15.7, "mean_absolute_difference_in_changes_between_members_as_percent_of_their_mean_size": 36.5}}}, {"quantity": "formation energy from the elements at 0 K, with the Fermi level in mid-gap, in eV", "methods_and_checks": ["The guest comes from its element at 0 K, and any atom that it replaces returns to its own, so no compound limits their chemical potentials. The Fermi level is in the middle of HSE06's gap, and each method has its own lowest charge there. The elements have r²SCAN's structures and magnetic orders in each method, but for weak moments and moves worth under 0.05 eV, and any change that r²SCAN found in a larger supercell is added in each. Unless it's noted otherwise, the r²SCAN and rev-vdW-DF2 values are VASP's, shifted by our DFT code's difference from it on single points in r²SCAN. The HSE06 value comes from the same code and supercells as its levels, with no dispersion forces. The rev-vdW-DF2 value comes from single points in VASP on r²SCAN's structures and spins, at each charge within 0.5 eV of the lowest in r²SCAN. HSE06's and rev-vdW-DF2's formation energies haven't been checked against measurements."], "members": [{"member": "GeSi3 (P-4m2)", "r²SCAN": 2.3, "HSE06": 2.48, "rev-vdW-DF2": 2.19}, {"member": "GeSi (F-43m)", "r²SCAN": 1.86, "HSE06": 2.08, "rev-vdW-DF2": 1.79}, {"member": "Si (Fd-3m)", "HSE06": 2.83}, {"member": "SiC (F-43m)", "note": "The charge in mid-gap is 0 in r²SCAN, −1 in HSE06, 0 in rev-vdW-DF2.", "r²SCAN": 6.2, "HSE06": 6.54, "rev-vdW-DF2": 6.16}, {"member": "SiC (P6_3mc)", "note": "The charge in mid-gap is −1 in r²SCAN, −2 in HSE06, −1 in rev-vdW-DF2.", "r²SCAN": 5.81, "HSE06": 5.85, "rev-vdW-DF2": 5.67}, {"member": "Si2CN4 (Aea2)", "r²SCAN": 5.15, "HSE06": 5.27, "rev-vdW-DF2": 4.82}, {"member": "Si3N4 (P6_3/m)", "note": "In HSE06 and DD-RSH-CAM a state came from a start with a further trapped hole, which r²SCAN wasn't given.", "r²SCAN": 5.64, "HSE06": 5.6, "rev-vdW-DF2": 5.57}, {"member": "ZrSiO4 (I4_1/amd)", "note": "The shift of VASP's values is 0.22 eV downwards.", "r²SCAN": 8.98, "HSE06": 9.02, "rev-vdW-DF2": 8.76}, {"member": "Si3N4 (P31c)", "note": "The shift of VASP's values is 0.20 eV downwards. In HSE06 a state came from a start with a further trapped hole, which r²SCAN wasn't given.", "r²SCAN": 5.74, "HSE06": 5.69, "rev-vdW-DF2": 5.62}, {"member": "Si2ON2 (Cmc2_1)", "r²SCAN": 6.46, "HSE06": 6.55, "rev-vdW-DF2": 5.99}, {"member": "HfSiO4 (I4_1/amd)", "r²SCAN": 8.64, "HSE06": 8.89, "rev-vdW-DF2": 8.6}, {"member": "SiO2 (P3_221)", "note": "The shift of VASP's values is 0.21 eV downwards. It was also given starting structures that our other runs suggested, which other members may have lacked.", "r²SCAN": 8.79}], "agreement": {"margin": 0.1, "all methods": {"on_each_member's_sign": {"agree": 10, "disagree": 0}, "on_each_pair's_order": {"agree": 41, "disagree": 1, "too_close_to_tell": 3}}, "HSE06 against r²SCAN": {"on_each_member's_sign": {"agree": 10, "disagree": 0}, "on_each_pair's_order": {"agree": 42, "disagree": 0, "too_close_to_tell": 3}, "mean_difference": 0.119, "mean_absolute_difference_as_percent_of_the_mean_size": 2.4, "mean_absolute_difference_in_changes_between_members_as_percent_of_their_mean_size": 5.9}, "rev-vdW-DF2 against r²SCAN": {"on_each_member's_sign": {"agree": 10, "disagree": 0}, "on_each_pair's_order": {"agree": 41, "disagree": 1, "too_close_to_tell": 3}, "mean_difference": -0.161, "mean_absolute_difference_as_percent_of_the_mean_size": 2.8, "mean_absolute_difference_in_changes_between_members_as_percent_of_their_mean_size": 5.9}}}]}